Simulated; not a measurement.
{"formula": "Fe2VGa", "space_group": "Fm-3m", "property": "a calculation that gave no result", "of": {"calculation": "the Boltzmann equation for a metal", "settings": {"spin-orbit": false, "functional": "r2SCAN"}}, "method": {"name": "An attempt at harmonic phonons and their coupling to the electrons by linear response in r²SCAN, without spin–orbit coupling, and then at the Boltzmann equation", "program": "dft"}, "notes": ["The remaining notes are on the crystal's structure and ground state.", "r²SCAN puts the magnetic metals Cr, Fe and Co too low in energy beside many of their compounds, so one that has been made can seem unstable, most of all where that element is among its competing phases.", "r²SCAN can give a metal moments that are too large, or that the real one lacks, and can choose the wrong order."], "caution": "The crystal's structure or ground state is in some doubt; see the notes after the results.", "structure": {"cell": {"a": 5.794}, "sites": [["Fe", "8c", 0.25, 0.25, 0.25], ["V", "4a", 0, 0, 0], ["Ga", "4b", 0.5, 0.5, 0.5]], "relaxed_in": "r²SCAN", "starting_structure": "a calculated one from the Materials Project"}, "ground_state": {"method": "r²SCAN", "program": "dft", "energy_above_hull_meV_per_atom": 18, "magnetic_order": "antiferromagnetic"}, "notes_on_the_results": {"notes": ["No value is given. The ground state has moments, which a run in PBEsol didn't keep, and this calculation is of the crystal without them. The calculation couldn't be completed. There were 2 runs, in which the phonons' mesh, the k-points and the Fermi surface's mesh stood for supercells of the following widths. At 12, 36 and 96 Å, the run couldn't be completed. At 16, 32 and 112 Å, the same happened. The run wasn't on the structure given, but on the one to which it relaxes again in r²SCAN without moments.", "The remaining notes are on the crystal's structure and ground state.", "In its magnetic order, a distortion strains the crystal by up to 0.8%, which is averaged out in the structure that is given."]}, "run_times": {"this_calculation": ["r²SCAN single point, 2 runs (4 atoms): 4 s (6×6×6 k-mesh) and 5 s (1,024 k-points) on 4 vCPUs (AMD EPYC).", "r²SCAN relaxation, 2 runs (4 atoms): 7 s (7×7×7 k-mesh, 5 steps) and 9 s (17×17×17 k-mesh, 2 steps) on 4 vCPUs (AMD EPYC).", "r²SCAN DFPT electron–phonon coupling with its ground state, Boltzmann resistivity and Eliashberg equations, stopped by an error, 2 runs (4 atoms): 10 min (9×9×9 k-mesh, 3×3×3 q-mesh) and 22 min (8×8×8 k-mesh, 4×4×4 q-mesh) on 16 vCPUs (AMD EPYC).", "Together these used 8.7 vCPU-hours."]}}